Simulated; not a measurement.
{"formula": "Na2TlNpS4", "space_group": "P2/m", "property": "electric field gradients and quadrupole couplings", "method": {"name": "r²SCAN", "program": "dft", "known_error": "In our tests on 74 crystals, none a known magnet or with a U, 83 quadrupole couplings lay typically 10% from the measured ones, but small ones can be far off, and in four salts with nearly degenerate d orbitals Fe's Mössbauer splittings were mostly 1.6 to 3 times too large."}, "notes": ["The gradients are for atoms at rest. Vzz is the tensor's principal value of largest size. A coupling is the size of eQVzz/h, for the isotope's tabulated quadrupole moment Q (Stone, IAEA, INDC(NDS)-0833, 2021). A site's number counts its element's sites in the structure's order.", "Spin–orbit coupling is left out, which can move the gradients at and beside Tl and Np. In our tests it moved some heavy elements' by next to nothing, and Bi's in Bi₂Se₃ by over half.", "We haven't compared a gradient at Tl with measurement, so the known error doesn't cover it.", "The gradients are those of the magnetic state, whose order, uneven filling of the orbitals or slight distortion can give a site a gradient or an asymmetry that the structure's symmetry forbids. Where it makes a site's atoms differ, the largest is given. An NQR line leaves out the hyperfine field of that order, which would split it.", "The remaining notes are on the crystal's structure and ground state.", "A partly filled 5f shell has several states in r²SCAN, and a calculation can end in one that is up to 0.1 eV per atom above the lowest, with another gap and another ranking of the magnetic orders.", "The ground state's moments on neptunium are the spins alone, without the orbital moments that spin–orbit coupling brings. The real moments on neptunium, and their order, may be quite different, or they may vanish.", "r²SCAN puts the filled 5f levels of neptunium too high and the empty ones too low, so the real gap may be much wider than r²SCAN's.", "r²SCAN can choose the wrong magnetic order, or give one to a crystal that really has none."], "caution": "Some of these results are doubtful; see the notes after them.", "values": {"sites": {"Na1": {"Vzz_1e21_V_per_m2": 0.71, "asymmetry": 0.4, "Vzz_axis": "at 85° to its shortest bond (to S)", "isotope": "23Na", "quadrupole_coupling_size_MHz": 1.8, "highest_NQR_line_MHz": 0.923}, "Na2": {"Vzz_1e21_V_per_m2": 0.39, "asymmetry": 0.53, "Vzz_axis": "at 65° to its shortest bond (to S)", "isotope": "23Na", "quadrupole_coupling_size_MHz": 0.992, "highest_NQR_line_MHz": 0.519}, "Tl": {"Vzz_1e21_V_per_m2": -6.25, "asymmetry": 0.65}, "Np": {"Vzz_1e21_V_per_m2": null}, "S1": {"Vzz_1e21_V_per_m2": -3.73, "asymmetry": 0.77, "isotope": "33S", "quadrupole_coupling_size_MHz": 6.26, "highest_NQR_line_MHz": 3.42}, "S2": {"Vzz_1e21_V_per_m2": 1.56, "asymmetry": 0.85, "isotope": "33S", "quadrupole_coupling_size_MHz": 2.61, "highest_NQR_line_MHz": 1.46}}}, "structure": {"cell": {"a": 6.916, "b": 4.058, "c": 7.423, "beta": 110.64}, "sites": [["Na", "1a", 0, 0, 0], ["Na", "1f", 0, 0.5, 0.5], ["Tl", "1e", 0.5, 0.5, 0], ["Np", "1g", 0.5, 0, 0.5], ["S", "2m", 0.2749, 0, 0.7079], ["S", "2n", 0.267, 0.5, 0.2775]], "relaxed_in": "r²SCAN", "starting_structure": "a calculated one from the Alexandria database"}, "ground_state": {"method": "r²SCAN", "program": "dft", "energy_above_hull_meV_per_atom": 96, "magnetic_order": "antiferromagnetic"}, "notes_on_the_results": {"notes": ["In 10²¹ V/m², Vzz comes out as +18.2 (asymmetry 0.69) at Np. That isn't given as a value, since the f shell may be partly filled, and this calculation can't be relied on for which of its orbitals are filled.", "Where the asymmetry is near 1, Vzz's sign and axis say little.", "The remaining notes are on the crystal's structure and ground state.", "The ground state's band edges weren't searched for again with spin–orbit coupling, so its gap with that may be too wide."]}, "run_times": {"this_property": ["r²SCAN single point with electric field gradients (32 atoms, 60 k-points, spin-polarised): 2.9 min on 16 vCPUs (Intel Xeon)."]}}